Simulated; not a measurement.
{"subject": "A step of wet etching: the Si–O bond of Si(OH)₃–OGe(OH)₃, attacked in water by H₂PO₄⁻, with 3 further water molecules", "context": "The cluster is a free molecule that stands for one site of SiGe's oxide, with no lattice to hold it. The etchant is met in hot phosphoric acid. Clusters and etchants are crossed systematically, so this needn't be a workable etch, and one step's rate isn't a film's etch rate.", "cluster_smiles": "[OH][Ge]([OH])([OH])[O:2][Si:1](O)(O)O", "etchant_smiles": "[O-:3]P(O)(O)=O", "numbered_atoms": "1 is the centre, 2 leaves it, and 3 or an atom like it attacks. Protons on N, O, S and halogens are free to move, so the names are of the starting forms.", "total_charge": -1, "method": {"search": "A learned potential (OrbMol-v2), with a correction for the solvent that we fitted to DFT, searched at random for the complexes, intermediates and saddles, with protons passing directly or by way of the other molecules. It kept only paths on which the named etchant breaks the named bond, though a water may bind the centre too, and which leave the cluster's other bonds whole. So an attack by another of the molecules, on another bond or on a capping group may be faster. Most of that search ran on a quicker network that we taught to copy the potential, which then refined the lowest. All structures are closed shells, so no path by way of radicals, or of the solid's own electrons and holes, was searched.", "structures_and_vibrations": "B3LYP-D4 in PySCF, in a C-PCM continuum of water with SMD's radii (but at least 2 Å for metals), then converged the lowest candidates, followed each saddle downhill to both its ends by relaxations in short steps, and gave the vibrations, by differences of its forces. Its basis is def2-SVP on H to F, and def2-TZVP on heavier atoms without the main groups' f functions, with diffuse functions on N, chalcogens and halogens. Every structure, vibration and energy here is from DFT or beyond. ", "energies": "Final energies are single points by PySCF, in the def2-TZVPD basis with density fitting, in SMD's continuum of water at 25 °C, with SMD18's radii for Br and I and at least 2 Å for each metal. Elements past Kr have def2's scalar-relativistic core potentials, and there is no other relativity, no spin–orbit coupling and no counterpoise correction. The second continuum is C-PCM, with 1.2 times the van der Waals radii (1.32 Å for H, and at least 2.4 Å for metals) and no surface tensions. The values in a vacuum are on the same structures. There most ions with two or more negative charges don't bind their last electrons, which only the basis holds in. CCSD(T) is a composite estimate of its basis limit in a vacuum, with ωB97M-V's solvation energy added: Hartree–Fock in quadruple zeta, MP2's correlation extrapolated from triple and quadruple zeta (both by PySCF), and Psi4's DLPNO-CCSD(T) less its local MP2 in triple zeta, with its normal cut-offs, but for a tight one on pairs and looser ones on triples. The bases are jun-cc-pV(n+d)Z for H, B to F and Al to Cl, cc-pwCVnZ for the d block, and aug-cc-pwCVnZ less its highest diffuse shell for the heavier p block, with core potentials from Cu on. The d block's outer cores and the heavier p block's d shells are correlated, and other cores are frozen. On 14 small reactions of ours, the local approximation was 0.014 eV (0.6% of their mean size) from canonical CCSD(T) on average, and at most 0.04 eV (3%), and bound every complex a little too weakly.", "charges_and_bond_orders": "Charges, Wiberg's bond orders (both in intrinsic atomic orbitals) and frontier levels are ωB97M-V's in SMD. Atoms are numbered by their lines in that point's own structure, and angles are in degrees.", "free_energies": "A free energy adds to each method's energy the zero-point and thermal terms of a rigid rotor and harmonic oscillator, with Grimme's free-rotor entropy for soft modes, at 1 mol/L. Each state is the lowest arrangement that was found for it, with no symmetry number or entropy of conformers, so values are for one bond. Changes of conformer and of hydrogen bonds, the moves of protons away from an intermediate's centre or within the reactants' and products' complexes, and a metal's uptake of water are all taken to be fast.", "barriers_and_rates": "The barrier is the largest rise in free energy along the path, from the separate reactants, their complex, or any intermediate that is reached before that rise's top. B3LYP-D4, with estimated thermal terms, judges which minima off the path are so reached. But where such a minimum seemed deep enough to raise the barrier, and its way in lay within about 30 kJ/mol of that top, ωB97M-V at 25 °C settles it for all methods. Every method's barrier is along the path that is lowest by ωB97M-V, which needn't be its own lowest. Rates are Eyring's, with no tunnelling or recrossing. The continuum is that of pure water at 25 °C at every temperature, which is a rough stand-in for a hot or concentrated bath, and its own entropy is counted in the energy. Bringing molecules together costs a gas's entropy here, so a barrier from the separate reactants probably grows too fast with temperature, by roughly 15 kJ/mol in 100 K, and these rates give no reliable activation energy."}, "known_errors": "These calculations missed their check against measurements, in every method. On 31 measured rates of molecules in water, ωB97M-V's barriers are 13 kJ/mol (17%) off on average, which is over a hundredfold in rate. It orders 49 of 53 clearly different pairs of molecules' rates rightly, but its differences are about as far off as the measured ones are large. Against 19 etch rates of Si, Ge and their compounds, each taken as one site's barrier, it's 27 kJ/mol (30%) off, and orders only 16 of 21 clear pairs rightly, so it doesn't predict selectivities. Its 22 activation energies are 30 kJ/mol (51%) too low on average. No molecule tested an oxidation, fluoride's attack on Si, or any bond of Si or Ge but Si–O, and nothing tested HfO₂, ZrO₂, a low-k film or any III–V compound but AlN. For Si–O bonds, ωB97M-V's barriers are 13 kJ/mol (19%) too high on average for four methylsiloxanes with H₃O⁺ and OH⁻, but 30 (30%) too low against six etch rates of silica. In our own tests, three new searches in place of the one, with an earlier and less thorough way of following them up, moved 102 barriers by 4 kJ/mol (6%) on average, 13 of them by over 10, and by at most 26. Converging and vibrating the structures again in a triple-zeta basis on every atom moved 21 smaller cases' barriers by 1.2 kJ/mol (1.4%) on average, and by at most 4. The forces leave out the grid's response. Adding it, on a finer grid, moved 34 structures' free energies by 0.3 kJ/mol on average (0.4% of a typical barrier), and by at most 3.", "separate_reactants": {"about": "The zero of every level is the cluster alone at 1 mol/L, and the etchant together with its waters at 1 mol/L, each in the continuum.", "cluster": {"centre": "Si2", "centre's_charge": 1.96, "centre's_neighbours": [{"atoms": "Si2–O5", "group": "O(Ge), which leaves", "length_ang": 1.628, "bond_order": 0.73, "charge": -0.99, "hydrogen_bonds_accepted": 0}, {"atoms": "Si2–O1", "group": "OH", "length_ang": 1.63, "bond_order": 0.76, "charge": -0.91, "hydrogen_bonds_accepted": 0, "angle_from_the_leaving_atom": 112}, {"atoms": "Si2–O3", "group": "OH", "length_ang": 1.63, "bond_order": 0.76, "charge": -0.91, "hydrogen_bonds_accepted": 0, "angle_from_the_leaving_atom": 112}, {"atoms": "Si2–O4", "group": "OH", "length_ang": 1.644, "bond_order": 0.72, "charge": -0.9, "hydrogen_bonds_accepted": 1, "angle_from_the_leaving_atom": 104}], "highest_filled_eV": -11.468, "lowest_empty_eV": 0.37}, "etchant_with_its_waters": {"molecules": "H₂PO₄⁻ + 3 H₂O", "highest_filled_eV": -10.132}}, "mechanism": "associative: the centre takes a new group, and the bond breaks afterwards", "lowest_path_found": [{"point": "the reactants' complex", "molecules": "GeSiH₆O₇ + H₂PO₄⁻ + 3 H₂O", "free_energy_at_25_C_kJ_per_mol": {"ωB97M-V": -8.5, "PBE0-D3(BJ)": -16.7, "r²SCAN-D4": -18.9, "LC-ωPBE-D3(BJ)": -10.1, "ωB97M-V in C-PCM": -17.8}, "energy_without_thermal_terms_by_ωB97M-V_kJ_per_mol": -80.3, "centre": "Si6", "centre's_charge": 1.94, "centre's_neighbours": [{"atoms": "Si6–O5", "group": "O(Ge), which leaves", "length_ang": 1.634, "bond_order": 0.73, "charge": -0.98, "hydrogen_bonds_accepted": 0}, {"atoms": "Si6–O7", "group": "OH", "length_ang": 1.629, "bond_order": 0.77, "charge": -0.94, "hydrogen_bonds_accepted": 0, "angle_from_the_leaving_atom": 113}, {"atoms": "Si6–O8", "group": "OH", "length_ang": 1.633, "bond_order": 0.76, "charge": -0.91, "hydrogen_bonds_accepted": 0, "angle_from_the_leaving_atom": 105}, {"atoms": "Si6–O9", "group": "OH", "length_ang": 1.644, "bond_order": 0.72, "charge": -0.91, "hydrogen_bonds_accepted": 1, "angle_from_the_leaving_atom": 110}]}, {"point": "saddle 1", "what": "Between the two ends of its descents, Si6–O10 forms.", "unstable_mode_per_cm": "111i", "that_mode_mostly_changes": ["Si6–O10"], "free_energy_at_25_C_kJ_per_mol": {"ωB97M-V": 22.9, "PBE0-D3(BJ)": 26.3, "r²SCAN-D4": 19.4, "LC-ωPBE-D3(BJ)": 26.5, "ωB97M-V in C-PCM": 15.3}, "energy_without_thermal_terms_by_ωB97M-V_kJ_per_mol": -54.6, "centre": "Si6", "centre's_charge": 1.9, "centre's_neighbours": [{"atoms": "Si6–O5", "group": "O(Ge), which leaves", "length_ang": 1.652, "bond_order": 0.7, "charge": -0.98, "hydrogen_bonds_accepted": 0}, {"atoms": "Si6–O7", "group": "OH", "length_ang": 1.672, "bond_order": 0.67, "charge": -0.88, "hydrogen_bonds_accepted": 1, "angle_from_the_leaving_atom": 118}, {"atoms": "Si6–O8", "group": "OH", "length_ang": 1.656, "bond_order": 0.73, "charge": -0.91, "hydrogen_bonds_accepted": 0, "angle_from_the_leaving_atom": 118}, {"atoms": "Si6–O9", "group": "OH", "length_ang": 1.685, "bond_order": 0.66, "charge": -0.94, "hydrogen_bonds_accepted": 0, "angle_from_the_leaving_atom": 99}, {"atoms": "Si6–O10", "group": "O(P)", "length_ang": 2.156, "bond_order": 0.26, "charge": -1.01, "hydrogen_bonds_accepted": 0, "angle_from_the_leaving_atom": 82}]}, {"point": "intermediate 1", "what": "an adduct", "molecules": "GeSiH₈PO₁₁⁻ + 3 H₂O", "free_energy_at_25_C_kJ_per_mol": {"ωB97M-V": 17.1, "PBE0-D3(BJ)": 17.7, "r²SCAN-D4": 10.9, "LC-ωPBE-D3(BJ)": 18.6, "ωB97M-V in C-PCM": 3.9}, "energy_without_thermal_terms_by_ωB97M-V_kJ_per_mol": -65.8, "centre": "Si6", "centre's_charge": 1.87, "centre's_neighbours": [{"atoms": "Si6–O5", "group": "O(Ge), which leaves", "length_ang": 1.678, "bond_order": 0.67, "charge": -0.98, "hydrogen_bonds_accepted": 0}, {"atoms": "Si6–O7", "group": "OH", "length_ang": 1.69, "bond_order": 0.66, "charge": -0.87, "hydrogen_bonds_accepted": 1, "angle_from_the_leaving_atom": 123}, {"atoms": "Si6–O8", "group": "OH", "length_ang": 1.687, "bond_order": 0.67, "charge": -0.89, "hydrogen_bonds_accepted": 1, "angle_from_the_leaving_atom": 117}, {"atoms": "Si6–O9", "group": "OH", "length_ang": 1.727, "bond_order": 0.62, "charge": -0.95, "hydrogen_bonds_accepted": 0, "angle_from_the_leaving_atom": 94}, {"atoms": "Si6–O10", "group": "O(P)", "length_ang": 1.858, "bond_order": 0.42, "charge": -0.98, "hydrogen_bonds_accepted": 0, "angle_from_the_leaving_atom": 87}]}, {"point": "saddle 2", "what": "Between the two ends of its descents, Si6–O5 breaks, H30 moves from O13 to O17 and H31 moves from O17 to O5.", "unstable_mode_per_cm": "705i", "that_mode_mostly_changes": ["O5–H31", "O17–H31"], "free_energy_at_25_C_kJ_per_mol": {"ωB97M-V": 52.2, "PBE0-D3(BJ)": 49.4, "r²SCAN-D4": 38.1, "LC-ωPBE-D3(BJ)": 50.0, "ωB97M-V in C-PCM": 46.5}, "energy_without_thermal_terms_by_ωB97M-V_kJ_per_mol": -21.7, "centre": "Si6", "centre's_charge": 1.87, "centre's_neighbours": [{"atoms": "Si6–O5", "group": "O(Ge), which leaves", "length_ang": 1.906, "bond_order": 0.42, "charge": -0.89, "hydrogen_bonds_accepted": 1}, {"atoms": "Si6–O7", "group": "OH", "length_ang": 1.677, "bond_order": 0.69, "charge": -0.9, "hydrogen_bonds_accepted": 1, "angle_from_the_leaving_atom": 85}, {"atoms": "Si6–O8", "group": "OH", "length_ang": 1.736, "bond_order": 0.59, "charge": -0.9, "hydrogen_bonds_accepted": 1, "angle_from_the_leaving_atom": 178}, {"atoms": "Si6–O9", "group": "OH", "length_ang": 1.667, "bond_order": 0.72, "charge": -0.91, "hydrogen_bonds_accepted": 0, "angle_from_the_leaving_atom": 88}, {"atoms": "Si6–O10", "group": "O(P)", "length_ang": 1.677, "bond_order": 0.61, "charge": -0.99, "hydrogen_bonds_accepted": 0, "angle_from_the_leaving_atom": 89}], "other_changing_bonds": [{"atoms": "O5–H31", "length_ang": 1.241, "bond_order": 0.39}, {"atoms": "O13–H30", "length_ang": 1.591, "bond_order": 0.16}, {"atoms": "O17–H31", "length_ang": 1.189, "bond_order": 0.44}]}, {"point": "the products' complex", "molecules": "SiH₄PO₇⁻ + GeH₄O₄ + 3 H₂O", "free_energy_at_25_C_kJ_per_mol": {"ωB97M-V": -0.9, "PBE0-D3(BJ)": -11.3, "r²SCAN-D4": -11.5, "LC-ωPBE-D3(BJ)": -1.8, "ωB97M-V in C-PCM": -4.4}, "energy_without_thermal_terms_by_ωB97M-V_kJ_per_mol": -69.3, "centre": "Si6", "centre's_charge": 1.94, "centre's_neighbours": [{"atoms": "Si6–O5", "group": "OH(Ge), which leaves", "length_ang": 4.43, "bond_order": 0, "charge": -0.86, "hydrogen_bonds_accepted": 1}, {"atoms": "Si6–O7", "group": "OH", "length_ang": 1.63, "bond_order": 0.77, "charge": -0.94, "hydrogen_bonds_accepted": 0}, {"atoms": "Si6–O8", "group": "OH", "length_ang": 1.622, "bond_order": 0.79, "charge": -0.95, "hydrogen_bonds_accepted": 0}, {"atoms": "Si6–O9", "group": "OH", "length_ang": 1.627, "bond_order": 0.77, "charge": -0.94, "hydrogen_bonds_accepted": 0}, {"atoms": "Si6–O14", "group": "O(P)", "length_ang": 1.655, "bond_order": 0.66, "charge": -1.0, "hydrogen_bonds_accepted": 0}], "imaginary_modes_counted_as_real_per_cm": ["15i"]}], "barrier": {"at_25_C_kJ_per_mol": {"ωB97M-V": 60.7, "PBE0-D3(BJ)": 66.2, "r²SCAN-D4": 57.0, "LC-ωPBE-D3(BJ)": 60.1, "ωB97M-V in C-PCM": 64.3}, "range_over_the_methods_kJ_per_mol": 9.2, "that_range_as_percent_of_ωB97M-V's_barrier": 15, "by_ωB97M-V_it_runs": "from the reactants' complex to saddle 2", "its_parts_by_ωB97M-V_kJ_per_mol": {"energy_in_a_vacuum": 56.3, "the_continuum": 2.3, "zero_point_energy": -4.8, "thermal_enthalpy": -4.4, "minus_T_times_entropy": 11.3}, "the_same_rise_by_the_structures'_B3LYP-D4_kJ_per_mol": 69.8}, "rates": [{"celsius": 25, "barrier_by_ωB97M-V_kJ_per_mol": 60.7, "log10_of_the_rate_per_second_with_1_mol_per_L_of_etchant": {"ωB97M-V": 2.2, "PBE0-D3(BJ)": 1.2, "r²SCAN-D4": 2.8, "LC-ωPBE-D3(BJ)": 2.3, "ωB97M-V in C-PCM": 1.5}, "log10_of_the_dilute_rate_constant_from_the_separate_reactants_by_ωB97M-V_L_per_mol_s": 3.7}, {"celsius": 80, "barrier_by_ωB97M-V_kJ_per_mol": 65.4, "log10_of_the_rate_per_second_with_1_mol_per_L_of_etchant": {"ωB97M-V": 3.2, "PBE0-D3(BJ)": 2.9, "r²SCAN-D4": 4.2, "LC-ωPBE-D3(BJ)": 3.5, "ωB97M-V in C-PCM": 3.1}}, {"celsius": 160, "barrier_by_ωB97M-V_kJ_per_mol": 84.8, "log10_of_the_rate_per_second_with_1_mol_per_L_of_etchant": {"ωB97M-V": 2.7, "PBE0-D3(BJ)": 3.1, "r²SCAN-D4": 4.4, "LC-ωPBE-D3(BJ)": 3.0, "ωB97M-V in C-PCM": 3.4}}], "net_reaction": {"about": "That bond's reaction with the neutral reagent, between separate molecules in the continuum with no explicit water, each at 1 mol/L but for water, which is pure. Against eight measured equilibria, ωB97M-V's net reactions are 28 kJ/mol (109%) too favourable for the four in which HF replaces a borate's OH, and 6 (47%) off on average for the rest.", "smiles": "O=P(O)(O)O + O[Si](O)(O)[O][Ge]([OH])([OH])[OH] >> O=P(O)(O)O[Si](O)(O)O + [OH][Ge]([OH])([OH])[OH]", "free_energy_at_25_C_kJ_per_mol": {"ωB97M-V": 2.8, "PBE0-D3(BJ)": 2.7, "r²SCAN-D4": 3.0, "LC-ωPBE-D3(BJ)": 2.3, "CCSD(T)": 1.5, "ωB97M-V in C-PCM": 5.5}, "energy_without_thermal_terms_by_ωB97M-V_kJ_per_mol": 4.0}, "other_saddles_or_held_points": {"about": "These are the structures' own B3LYP-D4 energies, with no thermal terms, above the reactants' complex. None is on the paths above.", "list": [{"between": ["the products' complex", "an adduct"], "is_a_saddle": true, "energy_kJ_per_mol": 61.8, "changing_bonds_ang": ["O–Si 2.22"]}, {"between": ["intermediate 1", "an adduct"], "is_a_saddle": true, "energy_kJ_per_mol": 69.3, "changing_bonds_ang": ["O–H 1.25", "O–H 1.18"]}, {"between": ["the reactants' complex", "an adduct"], "is_a_saddle": true, "energy_kJ_per_mol": 80.6, "changing_bonds_ang": ["O–H 1.14", "Si–O 1.84", "O–H 1.61", "O–H 1.29"]}]}, "starts_in_the_search": 9695, "series": ["Si(OH)₃ bound to a glass's dopant through O, in which what changes is the group that leaves", "Si(OH)₃–OGe(OH)₃ with each etchant"], "structures_ang": {"the separate cluster": ["O -1.145 -2.128 1.413", "Si -1.057 -1.070 0.176", "O -1.790 -1.889 -1.027", "O -1.764 0.378 0.505", "O 0.479 -0.674 -0.190", "Ge 1.446 0.813 -0.302", "O 2.186 0.956 -1.899", "O 0.400 2.188 0.100", "O 2.875 0.705 0.730", "H -0.761 -1.883 2.269", "H -1.854 -1.479 -1.903", "H -2.700 0.430 0.749", "H 1.532 1.091 -2.604", "H -0.502 1.864 0.307", "H 2.654 0.698 1.676"], "the reactants' complex": ["O 0.271 2.942 -1.048", "Ge -1.299 2.410 -0.439", "O -2.560 3.599 -0.767", "O -1.755 0.828 -1.112", "O -1.285 2.313 1.334", "Si -0.418 1.492 2.449", "O 1.176 1.820 2.385", "O -1.020 1.988 3.883", "O -0.590 -0.125 2.200", "O 0.579 -0.520 -1.502", "P 1.805 -0.421 -0.471", "O 3.032 -1.060 -1.047", "O 1.371 -1.303 0.789", "O 1.888 1.035 -0.074", "O 2.836 -3.511 -2.154", "O 0.228 -2.885 -2.554", "O -2.731 -0.880 0.833", "H 0.960 2.271 -0.780", "H -2.735 3.706 -1.717", "H -0.936 0.300 -1.302", "H 1.597 1.547 1.525", "H -0.660 1.607 4.698", "H -1.443 -0.444 1.780", "H 2.972 -2.634 -1.705", "H 0.629 -0.910 1.328", "H 0.422 -1.439 -1.901", "H 3.005 -4.176 -1.469", "H 1.138 -3.262 -2.424", "H -0.359 -3.432 -2.010", "H -2.538 -0.271 0.081", "H -3.581 -0.584 1.192"], "saddle 1": ["O -1.642 -1.669 1.494", "Ge -1.719 0.099 1.392", "O -0.282 0.847 2.118", "O -3.114 0.527 2.426", "O -2.277 0.802 -0.130", "Si -1.715 0.708 -1.681", "O -1.868 -0.748 -2.487", "O -0.501 1.740 -2.134", "O -2.992 1.468 -2.476", "O -0.097 -0.329 -0.705", "P 0.722 -1.593 -0.909", "O 2.206 -1.225 -1.333", "O 0.710 -2.502 0.292", "O 0.187 -2.336 -2.206", "O 3.233 0.265 0.598", "O 1.448 2.394 0.770", "O 1.767 -1.050 2.436", "H -0.808 -2.035 1.109", "H 0.257 1.434 1.518", "H -3.005 0.213 3.337", "H -2.557 -0.759 -3.170", "H 0.367 1.458 -1.810", "H -3.212 2.359 -2.172", "H 1.442 -1.695 1.767", "H -0.647 -1.874 -2.510", "H 4.187 0.308 0.765", "H 2.688 -0.678 -0.640", "H 2.158 1.734 0.600", "H 1.197 2.738 -0.100", "H 1.039 -0.389 2.468", "H 2.827 -0.212 1.375"], "intermediate 1": ["O -1.628 -1.670 1.680", "Ge -1.705 0.092 1.533", "O -0.242 0.869 2.178", "O -3.051 0.428 2.654", "O -2.203 0.736 -0.041", "Si -1.439 0.608 -1.530", "O -1.675 -0.703 -2.569", "O -0.168 1.675 -1.834", "O -2.646 1.523 -2.359", "O -0.174 -0.449 -0.673", "P 0.689 -1.702 -0.860", "O 2.145 -1.280 -1.295", "O 0.690 -2.553 0.374", "O 0.148 -2.474 -2.127", "O 3.254 0.158 0.593", "O 1.305 2.193 0.430", "O 1.786 -1.057 2.492", "H -0.821 -2.048 1.257", "H 0.287 1.386 1.502", "H -3.290 1.368 2.670", "H -2.344 -0.562 -3.253", "H -0.447 2.458 -2.332", "H -2.997 2.268 -1.854", "H 1.441 -1.710 1.842", "H -0.617 -1.948 -2.517", "H 4.214 0.168 0.729", "H 2.647 -0.746 -0.598", "H 2.078 1.590 0.418", "H 0.845 2.038 -0.429", "H 1.070 -0.383 2.525", "H 2.851 -0.276 1.395"], "saddle 2": ["O 0.631 3.819 -0.407", "Ge -0.338 2.364 -0.683", "O -2.008 2.945 -0.825", "O 0.189 1.561 -2.175", "O -0.252 1.240 0.708", "Si 1.311 0.206 1.056", "O 2.150 1.595 0.638", "O 2.712 -0.775 1.353", "O 0.712 -0.049 2.591", "O 0.912 -0.783 -0.239", "P -0.247 -1.682 -0.820", "O 0.551 -2.947 -1.366", "O -1.189 -2.086 0.291", "O -0.883 -0.976 -1.995", "O -3.143 0.468 -1.434", "O 2.565 -3.302 0.329", "O -2.343 0.076 1.109", "H 1.471 3.535 0.000", "H -2.579 2.196 -1.114", "H -0.165 0.635 -2.208", "H 3.107 1.462 0.569", "H 3.135 -0.637 2.211", "H -0.068 0.471 2.830", "H 1.308 -3.191 -0.747", "H -2.873 0.285 0.294", "H -2.389 -0.107 -1.731", "H -3.934 0.155 -1.897", "H 2.364 -3.912 1.056", "H 2.632 -2.404 0.753", "H -1.996 -0.858 0.901", "H -1.342 0.698 0.951"], "the products' complex": ["O -0.834 -0.624 3.352", "Ge 0.192 -1.726 2.441", "O -0.728 -2.704 1.253", "O 0.834 -2.772 3.726", "O 1.479 -0.927 1.541", "Si -0.749 1.525 -1.400", "O 0.716 2.162 -1.072", "O -1.268 2.061 -2.840", "O -1.881 1.936 -0.307", "O 0.468 -1.388 -3.331", "P 0.315 -1.336 -1.841", "O -0.544 -2.605 -1.402", "O 1.576 -1.252 -1.020", "O -0.648 -0.126 -1.427", "O 1.566 1.760 1.468", "O -0.511 0.542 -4.901", "O -1.009 1.859 2.257", "H -0.945 0.269 2.933", "H -1.525 -3.117 1.624", "H 1.390 -3.487 3.376", "H 1.100 2.036 -0.167", "H -0.998 1.549 -3.654", "H -1.629 1.932 0.652", "H -0.635 -2.681 -0.412", "H 1.480 -1.099 0.538", "H 1.639 0.776 1.574", "H 2.377 2.145 1.833", "H -0.115 -0.204 -4.371", "H 0.231 0.927 -5.391", "H -1.302 2.559 2.860", "H -0.041 2.006 2.106"]}, "run_times": ["search by a learned potential (OrbMol-v2) plus a model of solvation (31 atoms): 1,066 s on 32 vCPUs (AMD EPYC).", "convergence of saddles, with the descents to their ends, by B3LYP-D4 in C-PCM water, in PySCF, 5 runs (31 atoms): 1,144 to 1,317 s each on 16 vCPUs (AMD EPYC).", "relaxation of the lowest candidates by B3LYP-D4 in C-PCM water, in PySCF, 3 runs (31 atoms): 581 to 1,371 s each on 16 vCPUs (AMD EPYC).", "vibrations by B3LYP-D4 in C-PCM water, in PySCF, 5 runs (31 atoms): 1,427 to 3,292 s each on 32 vCPUs (AMD EPYC, Intel Xeon).", "def2-TZVPD single points in PySCF, in four functionals in SMD water, and in ωB97M-V also in C-PCM and a vacuum, 8 runs (31 atoms): 1,171 to 1,791 s each on 8 vCPUs (AMD EPYC, Intel Xeon).", "search by a learned potential (OrbMol-v2) plus a model of solvation, 3 runs (14 to 16 atoms): 124 to 438 s each on 16 vCPUs (AMD EPYC).", "relaxation of the lowest candidates by B3LYP-D4 in C-PCM water, in PySCF, 2 runs (14 to 15 atoms): 173 to 271 s each on 8 vCPUs (AMD EPYC, Intel Xeon).", "vibrations by B3LYP-D4 in C-PCM water, in PySCF, 3 runs (14 to 16 atoms): 193 to 207 s each on 16 vCPUs (AMD EPYC).", "relaxation of the lowest candidates by B3LYP-D4 in C-PCM water, in PySCF, 3 runs (8 to 16 atoms): 66 to 199 s each on 4 vCPUs (AMD EPYC, Intel Xeon).", "search by a learned potential (OrbMol-v2) plus a model of solvation, 2 runs (8 to 9 atoms): 161 to 198 s each on 4 vCPUs (AMD EPYC, Intel Xeon).", "vibrations by B3LYP-D4 in C-PCM water, in PySCF, 2 runs (8 to 9 atoms): 79 to 126 s each on 4 vCPUs (AMD EPYC).", "def2-TZVPD single points in PySCF, in four functionals in SMD water, and in ωB97M-V also in C-PCM and a vacuum, 5 runs (8 to 16 atoms): 103 to 352 s each on 4 vCPUs (AMD EPYC, Intel Xeon)."]}